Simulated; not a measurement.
{"formula": "Ca3Pd7Zn2", "space_group": "R-3m", "property": "orbital make-up of the electronic states", "method": {"name": "r²SCAN, with Löwdin's projections of the states", "program": "our DFT code", "known_error": "In our tests on 61 crystals, our DFT code and VASP agreed within 0.05 eV on a centre and 1 point on a share nine times in ten, but another choice of orbitals often changes a share by 10 to 60% of itself, and typically moves a centre by 0.1 eV, or by 0.3 for an early metal's d and 0.7 for a metal's p."}, "notes": ["Our DFT code projects the states on free atoms' orbitals, made orthogonal by Löwdin's method, and our own script averages over energy, so counts and shares are approximate.", "A shell's centre is the mean energy of the middle 80% of its filled states, over all its element's atoms, and its marks are the means around their 10% and 90% points. Its count includes its share of the bonds, so a formally empty shell has one too.", "In our tests against measurement (in arXiv:1505.05245 and arXiv:2007.11150), r²SCAN put the d states of Zn and Cd 1.6 to 3.2 eV too high.", "Energies are from the Fermi level, and states are counted down to −12 eV, or −17 for Zn 3d. A shell may have gaps between its marks, so its centre is a mean and needn't be a level. Weight in a distant band can pull a mark far out, and the centre too.", "Densities of states are of both spins, and are converged to about 5%, except beside narrow peaks and in dips. Those at the Fermi level are averaged over about 0.1 eV, so beside a steep edge they take in its tail.", "The empty d shell of Ca is projected on for the shares, and not for the counts.", "The d shell of Ca is wide enough to take in part of the neighbours' states, so its weight at the Fermi level can be too high."], "caution": "Some of these results are doubtful; see the notes after them.", "structure": {"cell": {"a": 5.491, "c": 25.113}, "sites": [["Ca", "3a", 0, 0, 0], ["Ca", "6c", 0, 0, 0.1403], ["Pd", "3b", 0, 0, 0.5], ["Pd", "18h", 0.1658, 0.8342, 0.254], ["Zn", "6c", 0, 0, 0.3335]], "relaxed_in": "r²SCAN", "starting_structure": "a guess, made by putting other elements into another crystal's structure, and relaxing or resizing it with learned potentials"}, "values": {"filled_shells": {"Pd 4d": {"electrons_per_atom": 9.5, "centre_eV": -2.82, "lower_mark_eV": -4.3, "upper_mark_eV": -1.3}, "Zn 3d": {"electrons_per_atom": 10.0, "centre_eV": -7.34, "lower_mark_eV": -7.4, "upper_mark_eV": -6.7}}, "states_at_the_fermi_level_per_eV_per_atom": 0.36, "mean_states_per_eV_per_atom_in_ranges_from_the_fermi_level": {"−1.5 to 0 eV": 0.58, "−0.3 to 0 eV": 0.38, "0 to 0.3 eV": 0.36, "0 to 1.5 eV": 0.4}, "shares_at_the_fermi_level_percent": {"Pd 4d": 34, "Ca 3d": 15, "the rest": 51}, "states_at_the_fermi_level_per_eV_per_atom_of_its_element": {"Ca 3d": 0.21, "Pd 4d": 0.21, "Zn 3d": 0.007}}, "ground_state": {"method": "r²SCAN", "program": "our DFT code", "energy_above_hull_meV_per_atom": 0, "magnetic_order": "none"}, "notes_on_the_results": {"notes": ["Within 1.5 eV of the Fermi level the density of states, per eV and atom and averaged over about 0.1 eV, is highest (1.24) at the lower end of that range. Within 1.5 eV of the Fermi level it is lowest (0.32) at +0.40 eV.", "The rest of the states lies in shells that aren't named, such as most elements' outer s, or in no orbital, as between the atoms. At the Fermi level it is so large that the named shells are a poor description. Most metals' empty p shells aren't projected on, so their neighbours' counts and shares take in part of that weight."]}, "run_times": {"this_property": ["Our DFT code, r²SCAN single point with density of states, 2 runs (12 atoms, 8×8×8 k-mesh, 14×14×14 k-mesh for the density of states): 21 to 61 s each on 16 vCPUs.", "Of these, the runs added for the analysis of the shells (methods run: r²SCAN) used 5.6 vCPU-minutes.", "Of these, the runs added for the analysis of the Fermi level (methods run: r²SCAN) used 16 vCPU-minutes.", "A calculation may also rest on runs that weren't added for it."]}}